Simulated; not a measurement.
{"property": "local vibrational modes of a defect", "host": "bulk 2H-WSe₂", "formula": "WSe2", "defect": "Cl on a site of Se paired with Ta on a site of W", "symbol": "Cl_Se–Ta_W", "charge": "0", "space_group_of_the_host": "P6_3/mmc", "series": ["Local modes of Cl on a site of Se paired with another defect, in bulk 2H-WSe₂", "Local modes of Cl_Se–Ta_W in bulk 2H-WSe₂, by charge", "Local modes of Cl_Se–Ta_W(0) across hosts"], "method": "Every value is calculated by DFT, and not measured, in the plane-wave PAW program VASP 6.6.1, and is in the meta-GGA r²SCAN unless it's under another method's name. The cell has 72 sites, on the measured lattice (Schutte et al., Journal of Solid State Chemistry, 1987, doi:10.1016/0022-4596(87)90057-0), with one mean-value k-point, a cutoff of 500 eV and the PAW files Cl_GW, Se_GW, Ta_sv_GW and W_sv_GW. Each run began with a rough one in PBEsol. The form and spin that it starts from were the lowest at this charge in HSE06, in a search of many sites, shapes and spins in our DFT code, on an earlier build, in which this charge is stable for some Fermi levels. That leaves out states whose carrier spreads into the host's bands. Such a search misses a lower form in about 4% of cases. r²SCAN relaxed that start, and moved the light atom (Cl#1) by ±0.02 Å along three axes. The other force constants began as the perfect supercell's in r²SCAN, with guessed springs for new bonds. Those that a local mode needs were then calculated, by further moves along it, until at least 95% of it lay along calculated moves. That analysis is by our own code. To compare methods, the screened hybrid HSE06 and the GGAs PBEsol and RPBE were each set to relax the defect in that cell, and to move one light atom there along its stiffest axis. All keep that one lattice. Each method's own would change its values. There is no dispersion term, spin–orbit coupling, temperature or zero-point expansion of the lattice.", "lab_check": "For modes of heavier atoms, r²SCAN passed a check against 45 measured lines in semiconductors, with none in an oxide. It found no mode for one. Its harmonic values of the rest were 2.0% off on average and 9% at worst, and its changes between defects in one host were 8% off, with the right sign in 269 of the 270 that were over 3%. HSE06 was about 2% off, and PBEsol and RPBE 3 to 4% too low. Over both H and heavier atoms, 45 isotope shifts were 4.6% off. Most of the measured lines were read in abstracts, reviews and tables, and no mode in a gap of the host's bands was among them.", "known_error": "In 95 defects in oxides, nitrides and other crystals with wide gaps, a cell of about twice this size changed local modes by 0.5% on average and 2.6% at most, but for one that relaxed otherwise. A 2×2×2 k-mesh changed those of about 120 defects by 0.2% on average and 3% at most. Harder PAW files at 950 eV changed 115 defects' modes by 0.5% on average and 7% at most. Moving every atom changed three defects' by at most 0.2%. A mode near a band's edge can count as local in one cell and not in another, and one can be missed if it's weakly localised, above all in a gap, or if it lies mostly on a displaced neighbour. Under 1,000 cm⁻¹ HSE06's values, which come from its forces, are now and then rough. ", "definitions": "A local mode here lies outside the perfect crystal's phonon bands (over 1% above their top, or in a gap and 2.5% clear of them), and has at least 30% of its kinetic energy on the light atoms and their neighbours. The defect's other atoms may have modes of their own, which are given apart, and only where they were calculated and lie over 2% above the bands. The point group is that of the atoms within about 3 Å of the defect, to 0.05 Å. Modes that it makes degenerate are given as one, at their mean, since the cell's shape and its k-points can split them, and can lower the point group too. Wavenumbers are harmonic unless they're called anharmonic, and are for each element's commonest isotope. Whether a mode shows in infrared absorption or Raman scattering isn't calculated. A light atom's force constants and own wavenumbers are with every other atom held, along its three principal axes, and aren't lines of a spectrum. Its quartiles are those of the wavenumbers among which its kinetic energy along that axis is shared once all atoms move. Inside the host's bands these are rough, since they rest mostly on the perfect crystal's force constants, and are no sharp lines. A small v is a vacancy.", "structure_in_r²SCAN": {"shape": "One Ta lies on a 6-fold site of W, with 1 Cl at 2.50 Å and 5 Se at 2.54 to 2.56 Å. One Cl lies on a 3-fold site of Se, with 2 W at 2.47 Å and 1 Ta at 2.50 Å. Those two atoms are 2.50 Å apart.", "point_group": "Cs", "atoms_Å": {"Cl#1": "0.000 0.000 0.000", "W#2": "-0.018 1.897 1.581", "W#3": "1.635 -0.964 1.580", "Ta#4": "-1.675 -0.968 1.587"}, "largest_force_left_eV/Å": 0.005}, "electrons_in_r²SCAN": {"net_spin_μB": 0, "least_gap_within_one_spin_at_the_k_point_eV": 1.7, "energies_of_other_net_spins_above_it_unrelaxed_eV": {"2 μB": 1.64}}, "top_of_the_host's_phonon_bands_in_r²SCAN": "313 cm⁻¹, from the force constants of a perfect cell of 120 sites. Those lack the long-range field of the longest longitudinal optical waves, which may lie higher, or in a gap. Without that field a gap among the optical bands can also close, and a mode in it then isn't listed.", "local_modes": "In r²SCAN none was found about Cl#1, whose motion is shared among the host's own modes, or only weakly localised.", "light_atoms_in_r²SCAN": [{"atom": "Cl#1", "neighbours_Å": {"W#2": 2.469, "W#3": 2.469, "Ta#4": 2.502}, "principal_axes": [{"axis": "0.03 0.03 1.00", "force_constant_eV/Å²": 10.1, "own_wavenumber_cm⁻¹": 281, "quartiles_cm⁻¹": [300, 300, 300]}, {"axis": "-0.60 0.80 -0.01", "force_constant_eV/Å²": 9.64, "own_wavenumber_cm⁻¹": 274, "quartiles_cm⁻¹": [290, 290, 290]}, {"axis": "0.80 0.60 -0.04", "force_constant_eV/Å²": 9.31, "own_wavenumber_cm⁻¹": 269, "quartiles_cm⁻¹": [270, 290, 290]}]}], "own_wavenumber_of_Cl#1_along_its_stiffest_axis": {"by_method_cm⁻¹": {"r²SCAN": 281, "HSE06": 289, "PBEsol": 282, "RPBE": 274}, "methods'_range_as_%_of_their_mean": 5.4}, "bonds_by_method_Å": {"mean from Cl#1 to W#2 and W#3": {"r²SCAN": 2.469, "HSE06": 2.455, "PBEsol": 2.448, "RPBE": 2.477}}, "host_crystal": {"primitive_cell_Å": ["3.2820 0.0000 0.0000", "-1.6410 2.8423 0.0000", "0.0000 0.0000 12.9600"], "supercell_matrices": {"72 sites": [[-2, 2, 0], [-4, -2, 0], [1, 0, 1]]}}, "run_times": ["r²SCAN relaxation, force constants and local modes, in VASP, in the small cell (72 atoms): 873 s on 16 vCPUs (Intel Xeon).", "HSE06 relaxation and displacements, in VASP, in the small cell (72 atoms): 3,614 s on 32 vCPUs (Intel Xeon).", "PBEsol relaxation and displacements, in VASP, in the small cell (72 atoms): 429 s on 16 vCPUs (Intel Xeon).", "RPBE relaxation and displacements, in VASP, in the small cell (72 atoms): 531 s on 16 vCPUs (AMD EPYC).", "r²SCAN single point at another spin, in VASP, in the small cell (72 atoms): 129 s on 32 vCPUs (AMD EPYC)."]}